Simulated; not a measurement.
{"formula": "FeVO3", "space_group": "P2_1/c", "property": "altermagnetism and spin splitting", "method": {"name": "r²SCAN+U (U = 2.5 eV on Fe and 1 eV on V)", "program": "dft", "known_error": "Its classing of a given order agreed with a second analysis for all 137 antiferromagnets in our tests, so it is as sure as the calculated order and structure."}, "notes": ["These values belong to the calculated collinear order, which may well not be the real one, and another order would have others.", "The remaining notes are on the crystal's structure and ground state.", "In our tests on oxides, the gap in r²SCAN with a U missed measured ones by 0.5 eV on average, and was about as often too wide as too narrow.", "r²SCAN+U can choose the wrong magnetic order, or give one to a crystal that really has none."], "caution": "The crystal's structure or ground state is in some doubt; see the notes after the results.", "values": {"is_altermagnet": false, "largest_spin_moment_within_a_sphere_μB": 3.35, "best_other_order_less_best_altermagnet_meV_per_magnetic_atom": -4.8}, "structure": {"cell": {"a": 6.057, "b": 5.113, "c": 6.966, "beta": 98.2}, "sites": [["Fe", "4e", 0.201, 0.2258, 0.2371], ["V", "4e", 0.3817, 0.7509, 0.4094], ["O", "4e", 0.1164, 0.6412, 0.8346], ["O", "4e", 0.2973, 0.0953, 0.9929], ["O", "4e", 0.438, 0.5682, 0.1626]], "relaxed_in": "r²SCAN+U (U = 2.5 eV on Fe and 1 eV on V)", "starting_structure": "a calculated one from the Open Quantum Materials Database"}, "ground_state": {"method": "r²SCAN+U", "program": "dft", "energy_above_hull_meV_per_atom": 34, "magnetic_order": "antiferromagnetic"}, "notes_on_the_results": {"notes": ["In the calculated order, spins are opposed in half of the Fe–V pairs at 2.86 Å and in none at 3.08 Å. The real crystal's pattern can be another.", "It isn't an altermagnet, since a translation takes one spin's atoms to the other's, which makes the two spins' bands the same at every k-point. Of the orders that were searched, the best altermagnet lies 4.8 meV per Fe or V atom higher. That compares the best order of each sort on the structure and k-points of the search's rougher runs, and so leaves out what each gains by relaxing.", "The remaining notes are on the crystal's structure and ground state.", "The crystal lies 34 meV per atom above another structure of this formula, one built by analogy with a form of FeCrO₃, in space group R-3."]}}